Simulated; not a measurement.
{"material": "amorphous SiO₂/largely crystalline HfO₂ with an oxide layer of 50% In and 50% U", "family": "dipole layers between amorphous silica and largely crystalline hafnia", "design": {"dopant": "U", "codopant": "In", "share": 50}, "added_cations_1e14_per_cm2": {"In": 3.63, "U": 3.63}, "method": "Learned potentials made this structure. NEP89 quenched the two films, and PET-MAD relaxed them, and then, with every mass set to 25 u, melted the middle of the stack at 5000 K, held it at 3200 K for 4.5 ps, cooled it to 1400 K in 9 ps and then to 100 K, and relaxed it. r²SCAN at 500 eV (PAW, Γ point, dipole correction) then relaxed it for up to 12 steps, towards 0.12 eV/Å. Atoms tagged 0 stayed where the potentials put them, and those tagged 2 moved as one body. The undoped stacks' and crystalline oxides' values were calculated beforehand in the DFT code, with the same PAW files. A threshold shift is the vacuum step of a blank, which is the same stack with a layer of HfO₂, less this stack's.", "check_against_measurements": "This method missed its check: for six elements, differences between mean shifts were 0.32 V off, where 0.25 was allowed and predicting no change gives 0.44. That supports a large change's direction, and not its size. The other quantities are unchecked. No measured shift was compared for In. No measured shift was compared for U.", "limits": "There is no silicon channel, gate metal or fixed charge, and the layer was put at the interface by hand. The potentials have no explicit long-range electrostatics. PET-MAD's energies favour large dipoles more than r²SCAN's do, so it probably exaggerates differences between layers. The slab's free faces can set its gap. The melt's height is fixed by an assumed volume for each oxide, which the added thickness mostly repeats.", "note": "This is one small glass. Its step scatters from glass to glass by 0.6 to 1.2 V, depending on the layer, so only the mean of many is a prediction. A state's shares are as the DFT code divides it among the atoms, and another division would give other shares.", "zero_of_the_shifts": "The blank only adds HfO₂ to HfO₂, which should shift nothing, yet its vacuum step lies 0.26 ± 0.05 V from that of the stack with no layer, for an unknown cause. So the zero of these shifts is unsure by about that much, and those from the blank were mostly more negative than the measured ones. This layer's mean shift is negative from the blank and positive from the stack with no layer, so the calculation doesn't show which way it moves a threshold.", "threshold_shift_of_all_cells_V": {"mean": -0.14, "standard_error": 0.062, "cells": 125, "mean_from_the_stack_with_no_layer": 0.115}, "r2SCAN": {"vacuum_step_hafnia_less_silica_eV": -2.717, "slab_gap_eV": 1.103, "highest_filled_state_shares": {"O": 0.95, "Si": 0.03, "Hf": 0.0, "In": 0.02, "U": 0.0}, "lowest_empty_state_shares": {"O": 0.13, "Si": 0.0, "Hf": 0.01, "In": 0.0, "U": 0.86}, "threshold_shift_V": 0.822, "largest_force_left_eV_per_angstrom": 0.056, "dopants": {"In": {"effective_coordination_number": 4.74, "oxygen_bond_angstrom": 2.125, "share_of_its_oxygens_on_Si": 0.61, "share_of_its_oxygens_on_Hf": 0.28}, "U": {"effective_coordination_number": 3.83, "oxygen_bond_angstrom": 1.962, "share_of_its_oxygens_on_Si": 0.25, "share_of_its_oxygens_on_Hf": 0.31}}, "Si_O_Si_bridges": 41, "oxygens_on_one_Si": 14, "O_O_bonds": 0}, "structure_from_the_learned_potentials": {"cell_angstrom": [10.5, 10.5, 30.0], "elements": "O O O O Si Si O Si Si Si Si O O Si O O O O Si O O O Si O O O Si Si O Si Si Si Si O O O O Si O O O Si O Si O O O O Si O O O O O O Si Si O Si O O O O O Si O O O O Si O O Hf O O O O O O O O O O O O O O Hf O Hf O Hf O O Hf O O O O O Hf Hf O Hf O O O O O Hf O Hf Hf Hf O Hf O Hf O Hf O O O O O O Hf Hf Hf O Hf O O O Hf Hf Hf O O O O Hf Hf O O In O U O O O O O O O O O O O O O In O O In In O U U U", "tags": "11100110101111110100100100100100010101110111101110000011010011101010010111211112112221122211221212112121222222211222121212121112221211212112111211111111111111111111111111", "positions_angstrom": [[1.736, 4.457, 11.516], [0.483, 7.363, 12.858], [5.984, 2.659, 14.531], [1.158, 9.436, 7.398], [10.282, 9.322, 8.205], [4.84, 9.56, 16.476], [3.74, 6.385, 12.908], [3.871, 9.848, 6.713], [0.546, 6.942, 14.408], [7.702, 5.45, 6.664], [4.123, 0.094, 9.592], [6.036, 7.514, 11.312], [0.509, 6.46, 10.41], [10.047, 6.748, 11.694], [8.435, 0.157, 11.256], [9.537, 6.949, 15.13], [6.388, 6.367, 6.465], [2.498, 3.415, 14.094], [8.786, 3.986, 9.057], [4.925, 8.612, 6.543], [10.36, 4.181, 9.47], [4.45, 1.598, 9.034], [5.206, 7.167, 7.226], [0.033, 3.344, 13.145], [5.641, 7.363, 8.791], [8.546, 9.056, 5.625], [5.661, 1.101, 14.133], [4.771, 2.083, 7.521], [7.656, 3.997, 5.93], [1.145, 4.996, 10.035], [1.164, 9.407, 5.787], [3.706, 4.853, 8.121], [9.131, 0.048, 6.028], [4.778, 4.737, 9.338], [3.899, 6.18, 7.185], [7.918, 3.769, 10.347], [9.299, 10.493, 7.657], [9.046, 3.908, 12.898], [6.18, 1.777, 11.185], [5.632, 9.778, 17.857], [9.624, 7.906, 7.744], [8.848, 9.258, 10.574], [8.094, 4.34, 14.226], [1.453, 4.13, 13.114], [5.408, 9.739, 10.009], [0.422, 7.996, 5.379], [3.226, 0.189, 10.929], [7.684, 8.808, 9.55], [6.187, 8.331, 9.933], [3.931, 3.467, 7.289], [6.352, 2.299, 7.389], [4.395, 0.877, 6.478], [0.125, 0.099, 5.321], [2.744, 9.601, 5.528], [1.994, 10.416, 13.205], [3.448, 10.416, 12.528], [9.46, 7.758, 6.109], [6.162, 4.046, 19.387], [7.792, 2.586, 6.735], [8.871, 6.288, 5.888], [8.978, 7.929, 11.487], [5.995, 4.666, 12.598], [8.309, 2.531, 12.509], [8.246, 1.367, 5.746], [7.473, 1.258, 11.96], [8.867, 2.793, 7.946], [6.94, 0.477, 13.327], [2.251, 5.004, 8.82], [7.91, 5.144, 8.27], [6.44, 4.15, 14.063], [3.472, 9.816, 8.301], [10.276, 9.447, 9.804], [1.945, 2.264, 19.237], [3.116, 7.8, 18.962], [1.557, 9.521, 24.676], [3.205, 6.059, 21.026], [0.508, 6.187, 20.57], [5.024, 7.984, 15.955], [8.856, 4.411, 19.178], [6.8, 6.023, 24.679], [9.461, 9.534, 13.693], [6.207, 1.212, 19.678], [1.872, 7.771, 22.859], [9.615, 9.526, 24.626], [9.612, 6.03, 24.634], [8.19, 7.794, 19.218], [10.161, 3.499, 15.855], [5.652, 0.773, 24.247], [4.402, 4.28, 22.666], [8.244, 6.026, 23.157], [8.26, 2.742, 17.339], [4.516, 7.661, 20.477], [4.402, 0.773, 22.661], [7.128, 4.275, 22.863], [7.328, 5.915, 19.463], [7.127, 0.774, 22.863], [8.565, 6.051, 21.088], [4.358, 6.033, 24.624], [0.553, 2.348, 20.774], [1.495, 7.835, 15.3], [5.656, 4.275, 24.251], [4.58, 0.568, 20.559], [7.126, 7.775, 22.865], [4.445, 4.503, 20.47], [1.875, 0.773, 22.859], [9.654, 0.775, 22.673], [9.614, 2.524, 24.628], [6.801, 9.525, 24.679], [1.873, 4.277, 22.853], [2.99, 9.522, 23.143], [4.359, 9.526, 24.616], [9.852, 0.677, 20.552], [1.907, 9.457, 19.319], [0.41, 0.773, 24.254], [9.653, 4.277, 22.674], [5.652, 7.774, 24.251], [1.463, 4.224, 19.558], [0.41, 4.274, 24.254], [3.272, 9.892, 16.64], [0.407, 7.772, 24.257], [8.475, 9.612, 20.984], [1.556, 6.02, 24.677], [3.233, 9.418, 21.002], [1.557, 2.527, 24.67], [0.726, 5.579, 17.26], [3.592, 2.581, 20.788], [7.562, 2.615, 19.216], [2.993, 6.024, 23.146], [8.242, 9.525, 23.155], [4.359, 2.525, 24.615], [10.199, 4.307, 20.654], [6.801, 2.524, 24.675], [7.892, 8.872, 16.826], [3.221, 0.637, 19.126], [8.244, 2.524, 23.153], [9.791, 7.844, 20.517], [2.991, 2.526, 23.141], [5.791, 6.063, 20.868], [8.601, 0.662, 18.846], [9.655, 7.772, 22.673], [4.322, 1.102, 13.25], [1.754, 6.158, 18.888], [7.198, 9.617, 19.06], [4.402, 7.773, 22.663], [5.759, 9.3, 20.503], [1.801, 4.166, 15.95], [0.362, 0.17, 16.069], [9.844, 1.655, 16.763], [5.808, 5.294, 15.055], [3.434, 5.62, 16.209], [7.324, 5.696, 17.308], [6.911, 7.912, 13.916], [5.55, 0.072, 15.394], [9.293, 5.363, 12.158], [1.582, 2.568, 17.322], [8.408, 0.736, 15.704], [1.076, 5.4, 14.227], [3.757, 5.096, 18.659], [0.562, 7.986, 18.838], [5.65, 7.09, 18.64], [0.562, 9.523, 20.857], [9.183, 5.27, 16.41], [0.666, 0.646, 18.875], [8.522, 2.461, 20.982], [5.904, 3.751, 10.667], [1.99, 9.763, 15.071], [4.268, 9.052, 12.915], [8.476, 9.18, 15.114], [5.111, 6.052, 16.956], [5.288, 7.192, 13.254]]}, "structure_after_r2SCAN": {"cell_angstrom": [10.5, 10.5, 30.0], "elements": "O O O O Si Si O Si Si Si Si O O Si O O O O Si O O O Si O O O Si Si O Si Si Si Si O O O O Si O O O Si O Si O O O O Si O O O O O O Si Si O Si O O O O O Si O O O O Si O O Hf O O O O O O O O O O O O O O Hf O Hf O Hf O O Hf O O O O O Hf Hf O Hf O O O O O Hf O Hf Hf Hf O Hf O Hf O Hf O O O O O O Hf Hf Hf O Hf O O O Hf Hf Hf O O O O Hf Hf O O In O U O O O O O O O O O O O O O In O O In In O U U U", "tags": "11100110101111110100100100100100010101110111101110000011010011101010010111211112112221122211221212112121222222211222121212121112221211212112111211111111111111111111111111", "positions_angstrom": [[1.783, 4.49, 11.395], [0.546, 7.328, 12.775], [5.995, 2.713, 14.554], [1.158, 9.436, 7.398], [10.282, 9.322, 8.205], [4.851, 9.574, 16.496], [3.82, 6.43, 12.895], [3.871, 9.848, 6.713], [0.664, 6.818, 14.289], [7.702, 5.45, 6.664], [4.104, 0.099, 9.589], [6.068, 7.59, 11.31], [0.486, 6.483, 10.328], [10.054, 6.76, 11.626], [8.423, 0.126, 11.32], [9.7, 6.894, 15.083], [6.388, 6.367, 6.465], [2.557, 3.327, 13.825], [8.786, 3.986, 9.057], [4.925, 8.612, 6.543], [10.354, 4.181, 9.447], [4.45, 1.598, 9.034], [5.206, 7.167, 7.226], [0.031, 3.263, 12.838], [5.641, 7.363, 8.791], [8.546, 9.056, 5.625], [5.615, 1.162, 14.138], [4.771, 2.083, 7.521], [7.656, 3.997, 5.93], [1.128, 5.022, 9.968], [1.164, 9.407, 5.787], [3.706, 4.853, 8.121], [9.131, 0.048, 6.028], [4.789, 4.743, 9.333], [3.899, 6.18, 7.185], [7.968, 3.777, 10.395], [9.299, 10.493, 7.657], [9.043, 3.882, 12.733], [6.181, 1.744, 11.147], [5.707, 9.765, 17.838], [9.624, 7.906, 7.744], [8.846, 9.269, 10.566], [8.191, 4.336, 14.181], [1.452, 4.041, 12.917], [5.391, 9.75, 10.014], [0.422, 7.996, 5.379], [3.211, 0.192, 10.939], [7.686, 8.85, 9.527], [6.192, 8.368, 9.892], [3.931, 3.467, 7.289], [6.352, 2.299, 7.389], [4.395, 0.877, 6.478], [0.125, 0.099, 5.321], [2.744, 9.601, 5.528], [2.021, 10.504, 13.295], [3.449, 10.484, 12.539], [9.46, 7.758, 6.109], [6.53, 3.904, 19.291], [7.792, 2.586, 6.735], [8.871, 6.288, 5.888], [8.972, 7.928, 11.464], [6.083, 4.659, 12.542], [8.223, 2.505, 12.565], [8.246, 1.367, 5.746], [7.43, 1.218, 11.979], [8.867, 2.793, 7.946], [6.878, 0.475, 13.367], [2.251, 5.004, 8.82], [7.91, 5.144, 8.27], [6.52, 4.154, 14.0], [3.472, 9.816, 8.301], [10.273, 9.465, 9.807], [2.262, 2.175, 18.953], [3.464, 7.609, 18.634], [1.935, 9.417, 24.406], [3.573, 5.943, 20.771], [0.875, 6.097, 20.244], [5.063, 8.033, 15.887], [9.193, 4.328, 18.918], [7.177, 5.918, 24.408], [9.597, 9.457, 13.584], [6.594, 1.085, 19.49], [2.249, 7.666, 22.589], [9.992, 9.421, 24.356], [9.989, 5.926, 24.363], [8.543, 7.691, 18.981], [10.382, 3.213, 15.526], [6.03, 0.669, 23.977], [4.78, 4.176, 22.396], [8.622, 5.922, 22.886], [8.576, 2.723, 17.104], [4.843, 7.559, 20.224], [4.779, 0.669, 22.39], [7.505, 4.171, 22.593], [7.659, 5.823, 19.237], [7.504, 0.67, 22.592], [8.954, 5.933, 20.827], [4.735, 5.929, 24.354], [0.902, 2.262, 20.486], [1.777, 7.576, 15.124], [6.034, 4.17, 23.98], [4.928, 0.44, 20.285], [7.504, 7.67, 22.595], [4.813, 4.378, 20.272], [2.253, 0.669, 22.588], [10.032, 0.67, 22.402], [9.991, 2.42, 24.357], [7.178, 9.42, 24.408], [2.25, 4.172, 22.583], [3.367, 9.418, 22.872], [4.736, 9.421, 24.345], [10.219, 0.564, 20.269], [2.293, 9.352, 18.898], [0.787, 0.668, 23.983], [10.031, 4.172, 22.403], [6.029, 7.67, 23.981], [1.804, 4.139, 19.22], [0.788, 4.169, 23.984], [3.221, 9.682, 16.757], [0.785, 7.667, 23.987], [8.827, 9.527, 20.702], [1.934, 5.915, 24.407], [3.575, 9.291, 20.668], [1.934, 2.422, 24.4], [0.858, 5.37, 16.984], [3.92, 2.485, 20.559], [7.905, 2.514, 18.986], [3.37, 5.92, 22.875], [8.62, 9.42, 22.884], [4.737, 2.421, 24.344], [10.543, 4.223, 20.377], [7.178, 2.42, 24.404], [7.949, 8.863, 16.714], [3.546, 0.601, 18.891], [8.622, 2.42, 22.883], [10.165, 7.754, 20.229], [3.369, 2.422, 22.87], [6.146, 5.984, 20.628], [8.933, 0.571, 18.554], [10.032, 7.667, 22.402], [4.331, 1.201, 13.183], [2.006, 6.052, 18.506], [7.487, 9.512, 18.846], [4.779, 7.668, 22.392], [6.12, 9.177, 20.339], [2.005, 4.037, 15.699], [0.25, -0.355, 15.982], [10.093, 1.483, 16.504], [5.902, 5.358, 14.96], [3.548, 5.586, 16.122], [7.472, 5.516, 17.133], [6.986, 8.004, 13.897], [5.312, 0.228, 15.443], [9.295, 5.39, 12.118], [1.832, 2.397, 17.007], [8.576, 0.712, 15.523], [1.055, 5.249, 14.067], [4.202, 4.977, 18.42], [0.904, 7.873, 18.499], [6.024, 7.116, 18.437], [0.919, 9.416, 20.504], [9.294, 5.001, 16.167], [0.995, 0.561, 18.58], [8.896, 2.37, 20.722], [5.921, 3.708, 10.612], [2.077, 9.542, 15.018], [4.251, 9.116, 12.988], [8.675, 9.077, 15.024], [5.248, 6.083, 16.851], [5.349, 7.264, 13.223]]}, "run_times": ["melt and quench of 2 cells with the learned potential PET-MAD, 64 runs (170 atoms): 2,720 to 5,560 s each on 4 vCPUs (AMD EPYC, Intel Xeon).", "r²SCAN relaxation, 128 runs (170 atoms): 458 to 3,159 s each on 16 vCPUs (AMD EPYC, Intel Xeon).", "HSE06 single point, 4 runs (170 atoms): 828 to 1,350 s each on 16 vCPUs (AMD EPYC, Intel Xeon)."]}